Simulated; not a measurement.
{"formula": "BiCuSnS4", "space_group": "Imma", "property": "electric field gradients and quadrupole couplings", "method": {"name": "r²SCAN", "program": "dft", "known_error": "In our tests on 74 crystals, 83 quadrupole couplings of various elements lay typically 10% from the measured ones, and within 25% four times in five, though small ones can be far off."}, "notes": ["The gradients are for atoms at rest. Vzz is the tensor's principal value of largest size. A coupling is the size of eQVzz/h, for the isotope's tabulated quadrupole moment Q (Stone, IAEA, INDC(NDS)-0833, 2021, and for Bi arXiv:2503.19488). A site's number counts its element's sites in the structure's order. The gradients are calculated with harder PAW data than usual, which can change the gradients at elements other than Bi by about a tenth.", "Spin–orbit coupling is left out, which can move the gradients at and beside Bi and Sn. In our tests it moved some heavy elements' by next to nothing, and Bi's in Bi₂Se₃ by over half.", "The remaining notes are on the crystal's structure and ground state.", "r²SCAN puts Cu's and Ag's filled d levels too high, so such a compound's gap is typically 0.6 to 1.1 eV too narrow, and can close."], "caution": "Some of these results are doubtful; see the notes after them.", "values": {"sites": {"Bi": {"Vzz_1e21_V_per_m2": -6.97, "asymmetry": 0.57, "Vzz_axis": "at 50° to its shortest bond (to S)", "isotope": "209Bi", "quadrupole_coupling_size_MHz": 71.2, "highest_NQR_line_MHz": 11.5}, "Cu": {"Vzz_1e21_V_per_m2": 1.88, "asymmetry": 0.44, "isotope": "63Cu", "quadrupole_coupling_size_MHz": 10.0, "highest_NQR_line_MHz": 5.16}, "Sn": {"Vzz_1e21_V_per_m2": -6.05, "asymmetry": 0.29}, "S1": {"Vzz_1e21_V_per_m2": 6.82, "asymmetry": 0.75, "isotope": "33S", "quadrupole_coupling_size_MHz": 11.4, "highest_NQR_line_MHz": 6.23}, "S2": {"Vzz_1e21_V_per_m2": -6.14, "asymmetry": 0.3, "isotope": "33S", "quadrupole_coupling_size_MHz": 10.3, "highest_NQR_line_MHz": 5.23}}}, "structure": {"cell": {"a": 7.62, "b": 7.738, "c": 10.723}, "sites": [["Bi", "4c", 0.25, 0.25, 0.25], ["Cu", "4e", 0, 0.25, 0.6331], ["Sn", "4a", 0, 0, 0], ["S", "8h", 0, 0.0107, 0.7598], ["S", "8i", 0.239, 0.25, 0.9893]], "relaxed_in": "r²SCAN", "starting_structure": "a calculated one from the Alexandria database"}, "ground_state": {"method": "r²SCAN", "program": "dft", "energy_above_hull_meV_per_atom": 57, "magnetic_order": "none"}, "notes_on_the_results": {"notes": ["By Löwdin's projections, Bi's p orbital along the axis of Vzz holds 0.74 electrons, and the two across it 0.72 each on average. These counts move charge from anions to cations, so they compare only between sites with like neighbours, and to about 0.03 electron. In our tests an imbalance of under 0.2 electron followed the gradient poorly.", "At Cu, Sn, S1 and S2, a coarser mesh of k-points may change the gradient by up to a quarter, or by 0.04 × 10²¹ V/m² where it is small.", "The remaining notes are on the crystal's structure and ground state.", "Spin–orbit coupling takes the ground state's density of states at the Fermi level from 0.03 to 0.09 per eV per atom."]}, "run_times": {"this_property": ["r²SCAN single point with electric field gradients, 2 runs (14 atoms, 800 eV cutoff): 28 s (300 k-points) and 49 s (576 k-points) on 16 vCPUs (AMD EPYC).", "r²SCAN single point (14 atoms, 300 k-points): 15 s on 16 vCPUs (AMD EPYC).", "Together these used 25 vCPU-minutes."]}}